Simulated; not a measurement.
{"material": "amorphous Hf₀.₈Nb₀.₂O₁.₈N₀.₂ on 4H-SiC", "family": "amorphous insulators on GaN and silicon carbide", "design": {"channel": "4H-SiC", "host": "Hf", "guest": "Nb", "share": 0.2, "nitrogen": 0.1}, "what": "one periodic stack of amorphous Hf₀.₈Nb₀.₂O₁.₈N₀.₂ and 4H-SiC(0001), with two interfaces", "formula": "Hf24Nb6C120H24N8O63Si120", "method": "Quenched from the melt with the learned potential PET-MAD, and partly relaxed in r²SCAN with the channel's inner planes held. The barriers use this stack's line-up, HSE06 edges for the channel, and dielectric-dependent PBE0 edges for the vibrating glass. The channel is two mirrored halves, whose backs are capped with hydrogen and face each other across a gap.", "check_against_measurements": {"summary": "Barriers for holes were compared with 18 photoemission values from three groups, mostly of simple oxides on GaN. A change of insulator within one group's values was 0.63 eV off, against 1.03 eV for predicting no change, but among the metal oxides alone it was hardly better than predicting no change. Barriers for electrons failed the same check (1.6 eV off, no better than no change), and oxynitrides, the interface's own dipole and the other properties are unchecked.", "properties": {"barrier for holes": {"bar": "missed, with an error in a change of 0.63 eV, where 0.5 was allowed and predicting no change gives 1.03", "least_change_taken_as_resolved": "0.65 eV"}}, "failed": {"barrier for electrons": "an error in a change of 1.63 eV, against a bar of 0.50 and 1.60 for predicting no change"}}, "known_limit": "Against 12 measured cases on GaN and SiC, ten of this method's conduction edges were within about 0.8 eV, as often high as low. MgO's was about 3 eV too low, and that of an oxide of Al and Ti 1.5 eV too high. So a change in the barrier for electrons between insulators was no better than predicting none.", "caveats": ["By our own rule, a cell is partly crystallised if its cations' strongest Bragg peak is over half a perfect crystal's. Glassy ones have 0.15 to 0.4 of it, and some lie between.", "The hybrid's gaps of these glasses can miss those of real films by about 2 eV either way. Silica's is 9.9 eV against a measured 8.9 (Afanas'ev and Stesmans, 2000), and MgO's barriers on GaN are 2.3 eV for holes and 0.1 for electrons, against a measured 1.2 and 2.8 (Supardan and colleagues, 2019)."], "against_photoemission": "This very pair wasn't compared. In the check's HfO₂ on 4H-SiC, the insulator's conduction edge over the channel's valence edge is 0.23 eV above one group's measured value, and the barrier for holes is 0.57 eV above one group's measured value. Nitrogen moves the valence edge, and this design may miss by another amount.", "quench_ps": 13.8, "partly_crystallised": false, "strongest_bragg_peak_of_the_cations": 0.308, "barriers_ev": {"electrons": 0.123, "holes": 1.645}, "r2scan_gap_at_one_k_point_ev": 2.082, "largest_force_left_ev_angstrom": 0.107, "structure_from_learned_potential": {"lattice_angstrom": [[9.228, 5.328, 0.0], [-9.228, 5.328, 0.0], [0.0, 0.0, 43.463]], "sites_fractional": [["Si", 0.0064, 0.5046, 0.6305], ["Si", 0.1642, 0.8361, 0.6305], ["Si", 0.9988, 0.0038, 0.6312], ["Si", 0.1684, 0.3361, 0.6315], ["Si", 0.3367, 0.6764, 0.6291], ["Si", 0.3291, 0.1685, 0.6307], ["Si", 0.4994, 0.5086, 0.6292], ["Si", 0.6663, 0.8376, 0.6312], ["Si", 0.4991, 0.0074, 0.6294], ["Si", 0.6627, 0.3346, 0.6302], ["Si", 0.8315, 0.6702, 0.6304], ["Si", 0.8296, 0.1707, 0.6321], ["C", 0.1671, 0.6721, 0.6154], ["C", 0.3298, 0.0027, 0.616], ["C", 0.1657, 0.1694, 0.6161], ["C", 0.3322, 0.5052, 0.6156], ["C", 0.5026, 0.8413, 0.6158], ["C", 0.4969, 0.337, 0.6164], ["C", 0.6673, 0.6714, 0.6156], ["C", 0.8326, 0.0046, 0.6172], ["C", 0.666, 0.1714, 0.6154], ["C", 0.8345, 0.502, 0.6175], ["C", 0.9984, 0.8362, 0.6164], ["C", 1.0, 0.3353, 0.6172], ["Si", 0.1666, 0.6675, 0.5723], ["Si", 0.3323, 0.0003, 0.5725], ["Si", 0.1665, 0.1671, 0.5728], ["Si", 0.3328, 0.5005, 0.5725], ["Si", 0.5008, 0.8349, 0.5725], ["Si", 0.4991, 0.3336, 0.5727], ["Si", 0.6669, 0.6677, 0.5724], ["Si", 0.8332, 0.001, 0.5733], ["Si", 0.6668, 0.1674, 0.5724], ["Si", 0.8337, 0.5, 0.573], ["Si", 0.9997, 0.834, 0.5728], ["Si", 0.9998, 0.3334, 0.5732], ["C", 0.1667, 0.5, 0.5582], ["C", 0.3333, 0.8333, 0.5582], ["C", 0.1667, 1.0, 0.5582], ["C", 0.3333, 0.3333, 0.5582], ["C", 0.5, 0.6667, 0.5582], ["C", 0.5, 0.1667, 0.5582], ["C", 0.6667, 0.5, 0.5582], ["C", 0.8333, 0.8333, 0.5582], ["C", 0.6667, 1.0, 0.5582], ["C", 0.8333, 0.3333, 0.5582], ["C", 0.0, 0.6667, 0.5582], ["C", 0.0, 0.1667, 0.5582], ["Si", 0.1667, 0.5, 0.5147], ["Si", 0.3333, 0.8333, 0.5147], ["Si", 0.1667, 1.0, 0.5147], ["Si", 0.3333, 0.3333, 0.5147], ["Si", 0.5, 0.6667, 0.5147], ["Si", 0.5, 0.1667, 0.5147], ["Si", 0.6667, 0.5, 0.5147], ["Si", 0.8333, 0.8333, 0.5147], ["Si", 0.6667, 1.0, 0.5147], ["Si", 0.8333, 0.3333, 0.5147], ["Si", 0.0, 0.6667, 0.5147], ["Si", 0.0, 0.1667, 0.5147], ["C", 0.1667, 0.6667, 0.5001], ["C", 0.3333, 0.0, 0.5001], ["C", 0.1667, 0.1667, 0.5001], ["C", 0.3333, 0.5, 0.5001], ["C", 0.5, 0.8333, 0.5001], ["C", 0.5, 0.3333, 0.5001], ["C", 0.6667, 0.6667, 0.5001], ["C", 0.8333, 0.0, 0.5001], ["C", 0.6667, 0.1667, 0.5001], ["C", 0.8333, 0.5, 0.5001], ["C", 0.0, 0.8333, 0.5001], ["C", 0.0, 0.3333, 0.5001], ["Si", 0.1667, 0.6667, 0.4567], ["Si", 0.3333, 0.0, 0.4567], ["Si", 0.1667, 0.1667, 0.4567], ["Si", 0.3333, 0.5, 0.4567], ["Si", 0.5, 0.8333, 0.4567], ["Si", 0.5, 0.3333, 0.4567], ["Si", 0.6667, 0.6667, 0.4567], ["Si", 0.8333, 0.0, 0.4567], ["Si", 0.6667, 0.1667, 0.4567], ["Si", 0.8333, 0.5, 0.4567], ["Si", 0.0, 0.8333, 0.4567], ["Si", 0.0, 0.3333, 0.4567], ["C", 1.0, 0.5, 0.4424], ["C", 0.1667, 0.8333, 0.4424], ["C", 0.0, 0.0, 0.4424], ["C", 0.1667, 0.3333, 0.4424], ["C", 0.3333, 0.6667, 0.4424], ["C", 0.3333, 0.1667, 0.4424], ["C", 0.5, 0.5, 0.4424], ["C", 0.6667, 0.8333, 0.4424], ["C", 0.5, 1.0, 0.4424], ["C", 0.6667, 0.3333, 0.4424], ["C", 0.8333, 0.6667, 0.4424], ["C", 0.8333, 0.1667, 0.4424], ["Si", 1.0, 0.5, 0.3988], ["Si", 0.1667, 0.8333, 0.3988], ["Si", 0.0, 0.0, 0.3988], ["Si", 0.1667, 0.3333, 0.3988], ["Si", 0.3333, 0.6667, 0.3988], ["Si", 0.3333, 0.1667, 0.3988], ["Si", 0.5, 0.5, 0.3988], ["Si", 0.6667, 0.8333, 0.3988], ["Si", 0.5, 1.0, 0.3988], ["Si", 0.6667, 0.3333, 0.3988], ["Si", 0.8333, 0.6667, 0.3988], ["Si", 0.8333, 0.1667, 0.3988], ["C", 0.1667, 0.6667, 0.3843], ["C", 0.3333, 0.0, 0.3843], ["C", 0.1667, 0.1667, 0.3843], ["C", 0.3333, 0.5, 0.3843], ["C", 0.5, 0.8333, 0.3843], ["C", 0.5, 0.3333, 0.3843], ["C", 0.6667, 0.6667, 0.3843], ["C", 0.8333, 0.0, 0.3843], ["C", 0.6667, 0.1667, 0.3843], ["C", 0.8333, 0.5, 0.3843], ["C", 0.0, 0.8333, 0.3843], ["C", 0.0, 0.3333, 0.3843], ["H", 0.1667, 0.6667, 0.3597], ["H", 0.3333, 0.0, 0.3597], ["H", 0.1667, 0.1667, 0.3597], ["H", 0.3333, 0.5, 0.3597], ["H", 0.5, 0.8333, 0.3597], ["H", 0.5, 0.3333, 0.3597], ["H", 0.6667, 0.6667, 0.3597], ["H", 0.8333, 0.0, 0.3597], ["H", 0.6667, 0.1667, 0.3597], ["H", 0.8333, 0.5, 0.3597], ["H", 0.0, 0.8333, 0.3597], ["H", 0.0, 0.3333, 0.3597], ["Si", 0.0, 0.5045, 0.001], ["Si", 0.1666, 0.8347, 0.9993], ["Si", 0.0016, 0.0035, 0.9991], ["Si", 0.1668, 0.335, 0.0006], ["Si", 0.3349, 0.6697, 0.0003], ["Si", 0.3344, 0.1696, 0.0], ["Si", 0.4984, 0.5016, 0.0004], ["Si", 0.6658, 0.8344, 0.9993], ["Si", 0.5006, 0.9977, 0.999], ["Si", 0.6668, 0.3353, 0.9999], ["Si", 0.8338, 0.6698, 0.0002], ["Si", 0.8344, 0.1675, 0.9992], ["C", 0.1679, 0.6698, 0.0143], ["C", 0.334, 0.001, 0.0134], ["C", 0.1666, 0.1683, 0.0145], ["C", 0.3321, 0.5013, 0.0143], ["C", 0.5009, 0.8337, 0.0151], ["C", 0.5004, 0.335, 0.0147], ["C", 0.6665, 0.6686, 0.0144], ["C", 0.8339, 0.0012, 0.0138], ["C", 0.6673, 0.1676, 0.0131], ["C", 0.8331, 0.5024, 0.0148], ["C", 0.0011, 0.8364, 0.0136], ["C", 0.9996, 0.3351, 0.0143], ["Si", 0.1671, 0.6676, 0.0579], ["Si", 0.3335, 1.0, 0.0574], ["Si", 0.1664, 0.1668, 0.0579], ["Si", 0.3332, 0.5003, 0.058], ["Si", 0.5004, 0.8334, 0.058], ["Si", 0.5002, 0.3336, 0.0579], ["Si", 0.6666, 0.6672, 0.0578], ["Si", 0.8333, 0.0001, 0.0575], ["Si", 0.6667, 0.1666, 0.0573], ["Si", 0.833, 0.5003, 0.058], ["Si", 0.0002, 0.8341, 0.0576], ["Si", 0.9997, 0.3333, 0.0579], ["C", 0.1667, 0.5, 0.0723], ["C", 0.3333, 0.8333, 0.0723], ["C", 0.1667, 1.0, 0.0723], ["C", 0.3333, 0.3333, 0.0723], ["C", 0.5, 0.6667, 0.0723], ["C", 0.5, 0.1667, 0.0723], ["C", 0.6667, 0.5, 0.0723], ["C", 0.8333, 0.8333, 0.0723], ["C", 0.6667, 1.0, 0.0723], ["C", 0.8333, 0.3333, 0.0723], ["C", 0.0, 0.6667, 0.0723], ["C", 0.0, 0.1667, 0.0723], ["Si", 0.1667, 0.5, 0.1159], ["Si", 0.3333, 0.8333, 0.1159], ["Si", 0.1667, 1.0, 0.1159], ["Si", 0.3333, 0.3333, 0.1159], ["Si", 0.5, 0.6667, 0.1159], ["Si", 0.5, 0.1667, 0.1159], ["Si", 0.6667, 0.5, 0.1159], ["Si", 0.8333, 0.8333, 0.1159], ["Si", 0.6667, 1.0, 0.1159], ["Si", 0.8333, 0.3333, 0.1159], ["Si", 0.0, 0.6667, 0.1159], ["Si", 0.0, 0.1667, 0.1159], ["C", 0.1667, 0.6667, 0.1304], ["C", 0.3333, 0.0, 0.1304], ["C", 0.1667, 0.1667, 0.1304], ["C", 0.3333, 0.5, 0.1304], ["C", 0.5, 0.8333, 0.1304], ["C", 0.5, 0.3333, 0.1304], ["C", 0.6667, 0.6667, 0.1304], ["C", 0.8333, 0.0, 0.1304], ["C", 0.6667, 0.1667, 0.1304], ["C", 0.8333, 0.5, 0.1304], ["C", 0.0, 0.8333, 0.1304], ["C", 0.0, 0.3333, 0.1304], ["Si", 0.1667, 0.6667, 0.1738], ["Si", 0.3333, 0.0, 0.1738], ["Si", 0.1667, 0.1667, 0.1738], ["Si", 0.3333, 0.5, 0.1738], ["Si", 0.5, 0.8333, 0.1738], ["Si", 0.5, 0.3333, 0.1738], ["Si", 0.6667, 0.6667, 0.1738], ["Si", 0.8333, 0.0, 0.1738], ["Si", 0.6667, 0.1667, 0.1738], ["Si", 0.8333, 0.5, 0.1738], ["Si", 0.0, 0.8333, 0.1738], ["Si", 0.0, 0.3333, 0.1738], ["C", 1.0, 0.5, 0.1882], ["C", 0.1667, 0.8333, 0.1882], ["C", 0.0, 0.0, 0.1882], ["C", 0.1667, 0.3333, 0.1882], ["C", 0.3333, 0.6667, 0.1882], ["C", 0.3333, 0.1667, 0.1882], ["C", 0.5, 0.5, 0.1882], ["C", 0.6667, 0.8333, 0.1882], ["C", 0.5, 1.0, 0.1882], ["C", 0.6667, 0.3333, 0.1882], ["C", 0.8333, 0.6667, 0.1882], ["C", 0.8333, 0.1667, 0.1882], ["Si", 1.0, 0.5, 0.2317], ["Si", 0.1667, 0.8333, 0.2317], ["Si", 0.0, 0.0, 0.2317], ["Si", 0.1667, 0.3333, 0.2317], ["Si", 0.3333, 0.6667, 0.2317], ["Si", 0.3333, 0.1667, 0.2317], ["Si", 0.5, 0.5, 0.2317], ["Si", 0.6667, 0.8333, 0.2317], ["Si", 0.5, 1.0, 0.2317], ["Si", 0.6667, 0.3333, 0.2317], ["Si", 0.8333, 0.6667, 0.2317], ["Si", 0.8333, 0.1667, 0.2317], ["C", 0.1667, 0.6667, 0.2462], ["C", 0.3333, 0.0, 0.2462], ["C", 0.1667, 0.1667, 0.2462], ["C", 0.3333, 0.5, 0.2462], ["C", 0.5, 0.8333, 0.2462], ["C", 0.5, 0.3333, 0.2462], ["C", 0.6667, 0.6667, 0.2462], ["C", 0.8333, 0.0, 0.2462], ["C", 0.6667, 0.1667, 0.2462], ["C", 0.8333, 0.5, 0.2462], ["C", 0.0, 0.8333, 0.2462], ["C", 0.0, 0.3333, 0.2462], ["H", 0.1667, 0.6667, 0.2709], ["H", 0.3333, 0.0, 0.2709], ["H", 0.1667, 0.1667, 0.2709], ["H", 0.3333, 0.5, 0.2709], ["H", 0.5, 0.8333, 0.2709], ["H", 0.5, 0.3333, 0.2709], ["H", 0.6667, 0.6667, 0.2709], ["H", 0.8333, 0.0, 0.2709], ["H", 0.6667, 0.1667, 0.2709], ["H", 0.8333, 0.5, 0.2709], ["H", 0.0, 0.8333, 0.2709], ["H", 0.0, 0.3333, 0.2709], ["O", 0.7021, 0.7792, 0.8238], ["N", 0.9428, 0.7078, 0.7372], ["Hf", 0.4534, 0.7059, 0.8167], ["N", 0.3755, 0.8988, 0.9087], ["Hf", 0.6641, 0.507, 0.9406], ["O", 0.9526, 0.4224, 0.8448], ["O", 0.8268, 0.6651, 0.9623], ["O", 0.7549, 0.6574, 0.7818], ["O", 0.997, 0.1667, 0.7287], ["O", 0.5047, 0.5196, 0.6672], ["N", 0.6667, 0.9762, 0.9006], ["O", 0.7274, 0.487, 0.8338], ["O", 0.1131, 0.3737, 0.7912], ["O", 0.3558, 0.3591, 0.9039], ["Hf", 0.9682, 0.6466, 0.6954], ["N", 0.4897, 0.1952, 0.7215], ["O", 0.3986, 0.6125, 0.7226], ["O", 0.9179, 0.4568, 0.7774], ["Hf", 0.2111, 0.5187, 0.6927], ["O", 0.0944, 0.7442, 0.8046], ["Hf", 0.4968, 0.36, 0.6952], ["O", 0.3249, 0.166, 0.6696], ["N", 0.3484, 0.0096, 0.7742], ["Nb", 0.6163, 0.5368, 0.8106], ["O", 0.0073, 0.0111, 0.6686], ["O", 0.1579, 0.8278, 0.961], ["Hf", 0.6684, 0.1752, 0.7004], ["O", 0.507, 0.9603, 0.7189], ["O", 0.1271, 0.0319, 0.8371], ["O", 0.4553, 0.6751, 0.9038], ["O", 0.5709, 0.8711, 0.7843], ["Hf", 0.0037, 0.3603, 0.9367], ["O", 0.2652, 0.6115, 0.8407], ["O", 0.4998, 0.502, 0.9628], ["O", 0.2288, 0.7978, 0.7284], ["O", 0.8415, 0.8679, 0.8957], ["Hf", 0.9925, 0.2787, 0.8706], ["O", 0.0011, 0.9527, 0.7823], ["O", 0.0041, 0.0129, 0.9609], ["O", 0.6026, 0.1994, 0.8698], ["Hf", 0.1532, 0.87, 0.8431], ["Hf", 0.7677, 0.3977, 0.8709], ["O", 0.3407, 0.687, 0.6663], ["Nb", 0.1895, 0.8681, 0.9183], ["Hf", 0.0906, 0.544, 0.8092], ["O", 0.8505, 0.1717, 0.9608], ["Hf", 0.7801, 0.8854, 0.7792], ["O", 0.4672, 0.5637, 0.7852], ["O", 0.8654, 0.3279, 0.9018], ["O", 0.6406, 0.3233, 0.6682], ["O", 0.3269, 0.3258, 0.7257], ["Hf", 0.7855, 0.5104, 0.7525], ["O", 0.7141, 0.5078, 0.8975], ["Hf", 0.3308, 0.9761, 0.6996], ["O", 0.8087, 0.1749, 0.6693], ["O", 0.1623, 0.3337, 0.9621], ["N", 0.1758, 0.3389, 0.6709], ["O", 0.6687, 0.3487, 0.9622], ["O", 0.3456, 0.6794, 0.9625], ["O", 0.493, 0.0266, 0.6667], ["O", 0.8881, 0.1078, 0.7869], ["N", 0.8861, 0.0817, 0.8476], ["O", 0.4986, 0.9775, 0.9621], ["O", 0.0115, 0.1777, 0.912], ["O", 0.5492, 0.8756, 0.848], ["O", 0.6283, 0.5308, 0.7214], ["Hf", 0.2904, 0.4521, 0.7594], ["O", 0.4866, 0.549, 0.8425], ["O", 0.7229, 0.8371, 0.7363], ["O", 0.1691, 0.3142, 0.8484], ["O", 0.0814, 0.7605, 0.8834], ["O", 0.3582, 0.9549, 0.8466], ["Nb", 0.7478, 0.9079, 0.8633], ["O", 0.5667, 0.3688, 0.7801], ["Hf", 0.9368, 0.275, 0.7569], ["Nb", 0.3951, 0.1951, 0.76], ["O", 0.0024, 0.5064, 0.9633], ["O", 0.2598, 0.2486, 0.7813], ["O", 0.3283, 0.1771, 0.9628], ["O", 0.1212, 0.4498, 0.7343], ["O", 0.2912, 0.6628, 0.7815], ["Hf", 0.3324, 0.4992, 0.8778], ["O", 0.8308, 0.4454, 0.7124], ["O", 0.1616, 0.8339, 0.6692], ["O", 0.7415, 0.1941, 0.742], ["N", 0.663, 0.8405, 0.9591], ["Hf", 0.1042, 0.8644, 0.7613], ["O", 0.6597, 0.8262, 0.6684], ["O", 0.038, 0.5246, 0.6689], ["O", 0.1462, 0.4514, 0.9005], ["Hf", 0.8365, 0.986, 0.9317], ["Nb", 0.5137, 0.9986, 0.8759], ["Hf", 0.0807, 0.1579, 0.8118], ["O", 0.1943, 0.0313, 0.7268], ["Hf", 0.6027, 0.7, 0.7052], ["O", 0.8344, 0.6703, 0.6682], ["Nb", 0.4942, 0.8174, 0.9353], ["Hf", 0.1265, 0.1579, 0.6998], ["O", 0.1928, 0.0347, 0.9079], ["Hf", 0.216, 0.2113, 0.9311], ["Hf", 0.412, 0.8646, 0.7579]]}, "structure_after_r2scan": {"lattice_angstrom": [[9.228, 5.328, 0.0], [-9.228, 5.328, 0.0], [0.0, 0.0, 43.463]], "sites_fractional": [["Si", 0.0069, 0.502, 0.6306], ["Si", 0.1653, 0.834, 0.63], ["Si", 0.9993, 0.0006, 0.631], ["Si", 0.1682, 0.3332, 0.6318], ["Si", 0.3373, 0.6718, 0.6295], ["Si", 0.3295, 0.1653, 0.6306], ["Si", 0.5003, 0.5051, 0.6295], ["Si", 0.667, 0.8342, 0.6314], ["Si", 0.4988, 0.0034, 0.6291], ["Si", 0.664, 0.3312, 0.6305], ["Si", 0.8336, 0.6681, 0.6311], ["Si", 0.8304, 0.167, 0.6316], ["C", 0.1683, 0.6694, 0.6156], ["C", 0.3306, 0.0005, 0.6158], ["C", 0.166, 0.167, 0.6161], ["C", 0.3331, 0.5018, 0.6158], ["C", 0.5028, 0.8377, 0.616], ["C", 0.4982, 0.3344, 0.6167], ["C", 0.6684, 0.6685, 0.6161], ["C", 0.833, 0.0013, 0.6171], ["C", 0.6663, 0.1682, 0.6154], ["C", 0.8351, 0.4997, 0.6179], ["C", 0.999, 0.8337, 0.6163], ["C", 0.0003, 0.333, 0.6171], ["Si", 0.1669, 0.6671, 0.5724], ["Si", 0.3323, 0.9999, 0.5724], ["Si", 0.1666, 0.1669, 0.5728], ["Si", 0.333, 0.4999, 0.5726], ["Si", 0.5008, 0.8342, 0.5726], ["Si", 0.4992, 0.3332, 0.5728], ["Si", 0.6673, 0.6673, 0.5727], ["Si", 0.8331, 0.0002, 0.5732], ["Si", 0.6669, 0.1669, 0.5724], ["Si", 0.8338, 0.4997, 0.5732], ["Si", 0.9996, 0.8334, 0.5728], ["Si", 1.0, 0.333, 0.5732], ["C", 0.1667, 0.5, 0.5582], ["C", 0.3333, 0.8333, 0.5582], ["C", 0.1667, 1.0, 0.5582], ["C", 0.3333, 0.3333, 0.5582], ["C", 0.5, 0.6667, 0.5582], ["C", 0.5, 0.1667, 0.5582], ["C", 0.6667, 0.5, 0.5582], ["C", 0.8333, 0.8333, 0.5582], ["C", 0.6667, 1.0, 0.5582], ["C", 0.8333, 0.3333, 0.5582], ["C", 0.0, 0.6667, 0.5582], ["C", 0.0, 0.1667, 0.5582], ["Si", 0.1667, 0.5, 0.5147], ["Si", 0.3333, 0.8333, 0.5147], ["Si", 0.1667, 1.0, 0.5147], ["Si", 0.3333, 0.3333, 0.5147], ["Si", 0.5, 0.6667, 0.5147], ["Si", 0.5, 0.1667, 0.5147], ["Si", 0.6667, 0.5, 0.5147], ["Si", 0.8333, 0.8333, 0.5147], ["Si", 0.6667, 1.0, 0.5147], ["Si", 0.8333, 0.3333, 0.5147], ["Si", 0.0, 0.6667, 0.5147], ["Si", 0.0, 0.1667, 0.5147], ["C", 0.1667, 0.6667, 0.5001], ["C", 0.3333, 0.0, 0.5001], ["C", 0.1667, 0.1667, 0.5001], ["C", 0.3333, 0.5, 0.5001], ["C", 0.5, 0.8333, 0.5001], ["C", 0.5, 0.3333, 0.5001], ["C", 0.6667, 0.6667, 0.5001], ["C", 0.8333, 0.0, 0.5001], ["C", 0.6667, 0.1667, 0.5001], ["C", 0.8333, 0.5, 0.5001], ["C", 0.0, 0.8333, 0.5001], ["C", 0.0, 0.3333, 0.5001], ["Si", 0.1667, 0.6667, 0.4567], ["Si", 0.3333, 0.0, 0.4567], ["Si", 0.1667, 0.1667, 0.4567], ["Si", 0.3333, 0.5, 0.4567], ["Si", 0.5, 0.8333, 0.4567], ["Si", 0.5, 0.3333, 0.4567], ["Si", 0.6667, 0.6667, 0.4567], ["Si", 0.8333, 0.0, 0.4567], ["Si", 0.6667, 0.1667, 0.4567], ["Si", 0.8333, 0.5, 0.4567], ["Si", 0.0, 0.8333, 0.4567], ["Si", 0.0, 0.3333, 0.4567], ["C", 1.0, 0.5, 0.4424], ["C", 0.1667, 0.8333, 0.4424], ["C", 0.0, 0.0, 0.4424], ["C", 0.1667, 0.3333, 0.4424], ["C", 0.3333, 0.6667, 0.4424], ["C", 0.3333, 0.1667, 0.4424], ["C", 0.5, 0.5, 0.4424], ["C", 0.6667, 0.8333, 0.4424], ["C", 0.5, 1.0, 0.4424], ["C", 0.6667, 0.3333, 0.4424], ["C", 0.8333, 0.6667, 0.4424], ["C", 0.8333, 0.1667, 0.4424], ["Si", 1.0, 0.5, 0.3988], ["Si", 0.1667, 0.8333, 0.3988], ["Si", 0.0, 0.0, 0.3988], ["Si", 0.1667, 0.3333, 0.3988], ["Si", 0.3333, 0.6667, 0.3988], ["Si", 0.3333, 0.1667, 0.3988], ["Si", 0.5, 0.5, 0.3988], ["Si", 0.6667, 0.8333, 0.3988], ["Si", 0.5, 1.0, 0.3988], ["Si", 0.6667, 0.3333, 0.3988], ["Si", 0.8333, 0.6667, 0.3988], ["Si", 0.8333, 0.1667, 0.3988], ["C", 0.1667, 0.6667, 0.3843], ["C", 0.3333, 0.0, 0.3843], ["C", 0.1667, 0.1667, 0.3843], ["C", 0.3333, 0.5, 0.3843], ["C", 0.5, 0.8333, 0.3843], ["C", 0.5, 0.3333, 0.3843], ["C", 0.6667, 0.6667, 0.3843], ["C", 0.8333, 0.0, 0.3843], ["C", 0.6667, 0.1667, 0.3843], ["C", 0.8333, 0.5, 0.3843], ["C", 0.0, 0.8333, 0.3843], ["C", 0.0, 0.3333, 0.3843], ["H", 0.1667, 0.6667, 0.3597], ["H", 0.3333, 0.0, 0.3597], ["H", 0.1667, 0.1667, 0.3597], ["H", 0.3333, 0.5, 0.3597], ["H", 0.5, 0.8333, 0.3597], ["H", 0.5, 0.3333, 0.3597], ["H", 0.6667, 0.6667, 0.3597], ["H", 0.8333, 0.0, 0.3597], ["H", 0.6667, 0.1667, 0.3597], ["H", 0.8333, 0.5, 0.3597], ["H", 0.0, 0.8333, 0.3597], ["H", 0.0, 0.3333, 0.3597], ["Si", 0.9994, 0.5002, 0.0006], ["Si", 0.1655, 0.8312, 0.9995], ["Si", 0.0011, 0.9996, 0.9994], ["Si", 0.1666, 0.3314, 0.0006], ["Si", 0.3337, 0.6658, 0.0008], ["Si", 0.334, 0.1662, 0.0004], ["Si", 0.4984, 0.4982, 0.0004], ["Si", 0.6648, 0.8309, 0.9996], ["Si", 0.4993, 0.9941, 0.9989], ["Si", 0.6659, 0.3321, 0.0001], ["Si", 0.8322, 0.6653, 0.0], ["Si", 0.8338, 0.1638, 0.9992], ["C", 0.1667, 0.6662, 0.0142], ["C", 0.3334, 0.998, 0.0134], ["C", 0.1663, 0.1653, 0.0146], ["C", 0.332, 0.4982, 0.0144], ["C", 0.4999, 0.8307, 0.0153], ["C", 0.4999, 0.332, 0.0149], ["C", 0.666, 0.6656, 0.0144], ["C", 0.8334, 0.9981, 0.0138], ["C", 0.6665, 0.1644, 0.0129], ["C", 0.8331, 0.4992, 0.0146], ["C", 0.9998, 0.8324, 0.0136], ["C", 0.9993, 0.3319, 0.0142], ["Si", 0.1668, 0.6669, 0.0578], ["Si", 0.3334, 0.9994, 0.0574], ["Si", 0.1663, 0.1663, 0.0579], ["Si", 0.3332, 0.4997, 0.0579], ["Si", 0.5001, 0.8329, 0.0581], ["Si", 0.5, 0.3331, 0.058], ["Si", 0.6665, 0.6667, 0.0578], ["Si", 0.8332, 0.9996, 0.0576], ["Si", 0.6665, 0.166, 0.0573], ["Si", 0.8331, 0.4999, 0.0579], ["Si", 0.9999, 0.8332, 0.0576], ["Si", 0.9996, 0.3328, 0.0578], ["C", 0.1667, 0.5, 0.0723], ["C", 0.3333, 0.8333, 0.0723], ["C", 0.1667, 1.0, 0.0723], ["C", 0.3333, 0.3333, 0.0723], ["C", 0.5, 0.6667, 0.0723], ["C", 0.5, 0.1667, 0.0723], ["C", 0.6667, 0.5, 0.0723], ["C", 0.8333, 0.8333, 0.0723], ["C", 0.6667, 1.0, 0.0723], ["C", 0.8333, 0.3333, 0.0723], ["C", 0.0, 0.6667, 0.0723], ["C", 0.0, 0.1667, 0.0723], ["Si", 0.1667, 0.5, 0.1159], ["Si", 0.3333, 0.8333, 0.1159], ["Si", 0.1667, 1.0, 0.1159], ["Si", 0.3333, 0.3333, 0.1159], ["Si", 0.5, 0.6667, 0.1159], ["Si", 0.5, 0.1667, 0.1159], ["Si", 0.6667, 0.5, 0.1159], ["Si", 0.8333, 0.8333, 0.1159], ["Si", 0.6667, 1.0, 0.1159], ["Si", 0.8333, 0.3333, 0.1159], ["Si", 0.0, 0.6667, 0.1159], ["Si", 0.0, 0.1667, 0.1159], ["C", 0.1667, 0.6667, 0.1304], ["C", 0.3333, 0.0, 0.1304], ["C", 0.1667, 0.1667, 0.1304], ["C", 0.3333, 0.5, 0.1304], ["C", 0.5, 0.8333, 0.1304], ["C", 0.5, 0.3333, 0.1304], ["C", 0.6667, 0.6667, 0.1304], ["C", 0.8333, 0.0, 0.1304], ["C", 0.6667, 0.1667, 0.1304], ["C", 0.8333, 0.5, 0.1304], ["C", 0.0, 0.8333, 0.1304], ["C", 0.0, 0.3333, 0.1304], ["Si", 0.1667, 0.6667, 0.1738], ["Si", 0.3333, 0.0, 0.1738], ["Si", 0.1667, 0.1667, 0.1738], ["Si", 0.3333, 0.5, 0.1738], ["Si", 0.5, 0.8333, 0.1738], ["Si", 0.5, 0.3333, 0.1738], ["Si", 0.6667, 0.6667, 0.1738], ["Si", 0.8333, 0.0, 0.1738], ["Si", 0.6667, 0.1667, 0.1738], ["Si", 0.8333, 0.5, 0.1738], ["Si", 0.0, 0.8333, 0.1738], ["Si", 0.0, 0.3333, 0.1738], ["C", 1.0, 0.5, 0.1882], ["C", 0.1667, 0.8333, 0.1882], ["C", 0.0, 0.0, 0.1882], ["C", 0.1667, 0.3333, 0.1882], ["C", 0.3333, 0.6667, 0.1882], ["C", 0.3333, 0.1667, 0.1882], ["C", 0.5, 0.5, 0.1882], ["C", 0.6667, 0.8333, 0.1882], ["C", 0.5, 1.0, 0.1882], ["C", 0.6667, 0.3333, 0.1882], ["C", 0.8333, 0.6667, 0.1882], ["C", 0.8333, 0.1667, 0.1882], ["Si", 1.0, 0.5, 0.2317], ["Si", 0.1667, 0.8333, 0.2317], ["Si", 0.0, 0.0, 0.2317], ["Si", 0.1667, 0.3333, 0.2317], ["Si", 0.3333, 0.6667, 0.2317], ["Si", 0.3333, 0.1667, 0.2317], ["Si", 0.5, 0.5, 0.2317], ["Si", 0.6667, 0.8333, 0.2317], ["Si", 0.5, 1.0, 0.2317], ["Si", 0.6667, 0.3333, 0.2317], ["Si", 0.8333, 0.6667, 0.2317], ["Si", 0.8333, 0.1667, 0.2317], ["C", 0.1667, 0.6667, 0.2462], ["C", 0.3333, 0.0, 0.2462], ["C", 0.1667, 0.1667, 0.2462], ["C", 0.3333, 0.5, 0.2462], ["C", 0.5, 0.8333, 0.2462], ["C", 0.5, 0.3333, 0.2462], ["C", 0.6667, 0.6667, 0.2462], ["C", 0.8333, 0.0, 0.2462], ["C", 0.6667, 0.1667, 0.2462], ["C", 0.8333, 0.5, 0.2462], ["C", 0.0, 0.8333, 0.2462], ["C", 0.0, 0.3333, 0.2462], ["H", 0.1667, 0.6667, 0.2709], ["H", 0.3333, 0.0, 0.2709], ["H", 0.1667, 0.1667, 0.2709], ["H", 0.3333, 0.5, 0.2709], ["H", 0.5, 0.8333, 0.2709], ["H", 0.5, 0.3333, 0.2709], ["H", 0.6667, 0.6667, 0.2709], ["H", 0.8333, 0.0, 0.2709], ["H", 0.6667, 0.1667, 0.2709], ["H", 0.8333, 0.5, 0.2709], ["H", 0.0, 0.8333, 0.2709], ["H", 0.0, 0.3333, 0.2709], ["O", 0.7012, 0.7587, 0.8237], ["N", 0.9427, 0.6932, 0.7391], ["Hf", 0.4491, 0.6859, 0.8171], ["N", 0.3764, 0.888, 0.9085], ["Hf", 0.6616, 0.4989, 0.94], ["O", 0.9486, 0.3973, 0.8444], ["O", 0.8219, 0.6568, 0.9622], ["O", 0.7504, 0.6374, 0.7817], ["O", 0.002, 0.1503, 0.7295], ["O", 0.5059, 0.5124, 0.6678], ["N", 0.668, 0.9629, 0.9002], ["O", 0.7244, 0.4673, 0.8338], ["O", 0.1109, 0.3482, 0.7918], ["O", 0.3603, 0.3491, 0.9049], ["Hf", 0.9784, 0.6479, 0.6965], ["N", 0.4901, 0.1815, 0.7208], ["O", 0.4044, 0.622, 0.7254], ["O", 0.9173, 0.4361, 0.7774], ["Hf", 0.2062, 0.5124, 0.6934], ["O", 0.0922, 0.723, 0.8053], ["Hf", 0.4978, 0.3499, 0.6951], ["O", 0.3244, 0.1617, 0.6696], ["N", 0.3517, 0.9774, 0.7697], ["Nb", 0.6137, 0.5172, 0.8106], ["O", 0.0077, 0.0056, 0.6683], ["O", 0.1573, 0.8221, 0.9614], ["Hf", 0.6666, 0.1587, 0.6992], ["O", 0.508, 0.9439, 0.7176], ["O", 0.1404, 0.0163, 0.8358], ["O", 0.4516, 0.663, 0.9044], ["O", 0.5632, 0.8403, 0.7825], ["Hf", 0.0015, 0.3492, 0.9367], ["O", 0.262, 0.5915, 0.8414], ["O", 0.5003, 0.4964, 0.9629], ["O", 0.2176, 0.7635, 0.7236], ["O", 0.8375, 0.847, 0.8972], ["Hf", 0.9918, 0.2571, 0.8707], ["O", 0.9977, 0.9294, 0.7836], ["O", 0.0043, 0.0064, 0.9613], ["O", 0.5991, 0.1792, 0.8687], ["Hf", 0.156, 0.8495, 0.8435], ["Hf", 0.7657, 0.3759, 0.8708], ["O", 0.3426, 0.6754, 0.6669], ["Nb", 0.1905, 0.859, 0.9187], ["Hf", 0.0865, 0.5208, 0.809], ["O", 0.8499, 0.164, 0.9609], ["Hf", 0.7777, 0.8637, 0.7792], ["O", 0.4597, 0.5365, 0.7863], ["O", 0.8634, 0.3076, 0.9014], ["O", 0.6425, 0.3152, 0.6684], ["O", 0.327, 0.3179, 0.7244], ["Hf", 0.7847, 0.4906, 0.7521], ["O", 0.7174, 0.4881, 0.8977], ["Hf", 0.3303, 0.961, 0.7001], ["O", 0.8112, 0.1669, 0.6689], ["O", 0.1613, 0.326, 0.9621], ["N", 0.1749, 0.3349, 0.6714], ["O", 0.667, 0.3446, 0.9623], ["O", 0.3428, 0.6711, 0.9628], ["O", 0.4907, 0.0193, 0.6664], ["O", 0.8842, 0.0855, 0.7869], ["N", 0.8893, 0.0574, 0.8479], ["O", 0.4968, 0.9692, 0.9621], ["O", 0.0108, 0.1632, 0.9125], ["O", 0.5517, 0.8554, 0.8479], ["O", 0.6277, 0.5192, 0.7216], ["Hf", 0.2859, 0.4251, 0.7602], ["O", 0.486, 0.5333, 0.8432], ["O", 0.7275, 0.8228, 0.7359], ["O", 0.1685, 0.2932, 0.8487], ["O", 0.0818, 0.7475, 0.8845], ["O", 0.3597, 0.9284, 0.8448], ["Nb", 0.7475, 0.8854, 0.8637], ["O", 0.567, 0.3459, 0.7801], ["Hf", 0.9347, 0.253, 0.7572], ["Nb", 0.3966, 0.1669, 0.76], ["O", 0.0016, 0.4972, 0.9628], ["O", 0.258, 0.2217, 0.7806], ["O", 0.3288, 0.1716, 0.9631], ["O", 0.1234, 0.4317, 0.7351], ["O", 0.2825, 0.6344, 0.7822], ["Hf", 0.3321, 0.485, 0.8785], ["O", 0.839, 0.4433, 0.7121], ["O", 0.1636, 0.832, 0.6685], ["O", 0.7447, 0.1835, 0.7404], ["N", 0.6616, 0.8343, 0.9594], ["Hf", 0.1044, 0.8471, 0.7628], ["O", 0.6611, 0.8212, 0.6687], ["O", 0.0398, 0.5198, 0.6691], ["O", 0.1445, 0.4335, 0.9002], ["Hf", 0.8348, 0.9733, 0.9317], ["Nb", 0.5132, 0.9794, 0.8753], ["Hf", 0.081, 0.1366, 0.8119], ["O", 0.1936, 0.0149, 0.7268], ["Hf", 0.6045, 0.6894, 0.7045], ["O", 0.8399, 0.668, 0.6692], ["Nb", 0.4912, 0.807, 0.936], ["Hf", 0.1302, 0.1492, 0.6992], ["O", 0.1958, 0.0259, 0.9082], ["Hf", 0.2153, 0.2011, 0.9316], ["Hf", 0.4074, 0.8129, 0.7525]]}, "definitions": "The barrier for holes is the channel's valence edge less the insulator's, and that for electrons is the insulator's conduction edge less the channel's. By our own rule, the glass's valence edge passes over one filled level for every 20 anions, which in oxides usually puts it 0.2 to 0.7 eV under the highest, and with nitrogen can put it further. Its conduction edge passes over up to as many empty levels that are spread over fewer than ten atoms.", "run_times": ["r²SCAN and HSE06 on the channel's crystal (8 atoms): 8 s on 16 vCPUs (Intel Xeon).", "melt, quench and vibrations of the glass with PET-MAD, 6 runs (105 atoms): 1,844 to 2,011 s each on 4 vCPUs (AMD EPYC).", "r²SCAN relaxation of the glass in the DFT code, 6 runs (105 atoms): 207 to 831 s each on 16 vCPUs (AMD EPYC, Intel Xeon).", "levels of the glass in the DFT code, once with HSE06 and twice with dielectric-dependent PBE0, 6 runs (105 atoms): 515 to 968 s each on 16 vCPUs (AMD EPYC, Intel Xeon).", "melt and quench of the insulator on the channel with PET-MAD, 10 runs (269 atoms): 664 to 19,338 s each on 16 vCPUs (AMD EPYC, Intel Xeon).", "r²SCAN relaxation of the stack in the DFT code, 10 runs (365 atoms): 257 to 823 s each on 16 vCPUs (AMD EPYC, Intel Xeon)."]}